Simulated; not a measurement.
{"formula": "TiV3", "space_group": "Fm-3m", "property": "magnetocrystalline anisotropy and orbital moments", "method": {"name": "r²SCAN with spin–orbit coupling, by second variation with a local stand-in for r²SCAN's exchange–correlation kernel in the spins' response", "program": "dft", "known_error": "We haven't tested its orbital moments against measurements."}, "notes": ["Orbital moments are means over a site's atoms, within atomic spheres, in second variation, and positive where parallel to the atom's spin.", "The finest k-mesh has 729 points, with 46 empty bands and a smearing of 0.1 eV.", "The remaining notes are on the crystal's structure and ground state.", "r²SCAN can give a metal moments that are too large, or that the real one lacks, and can choose the wrong order.", "r²SCAN's large moments on V made several metals' volumes over 5% too large in our tests."], "caution": "The crystal's structure or ground state is in some doubt; see the notes after the results.", "values": {"anisotropy_constant_MJ_per_m3": null, "spin_magnetisation_T": 0.17, "orbital_moments_μB": {"spins along a": {"V1": -0.013, "V2": -0.02}}}, "structure": {"cell": {"a": 6.2}, "sites": [["Ti", "4a", 0, 0, 0], ["V", "4b", 0.5, 0.5, 0.5], ["V", "8c", 0.25, 0.25, 0.25]], "relaxed_in": "r²SCAN", "starting_structure": "a calculated one from the Alexandria database"}, "ground_state": {"method": "r²SCAN", "program": "dft", "energy_above_hull_meV_per_atom": 21, "magnetic_order": "ferrimagnetic", "kind_of_order_is_decided_in_this_method": false}, "notes_on_the_results": {"notes": ["In the calculated order, spins are opposed in half of the V1–V2 pairs at 2.68 Å and in all of the V2–V2 pairs at 3.10 Å. An element's sites are numbered as they come in the structure. The real crystal's pattern can be another.", "Spin–orbit coupling is added to the collinear state by second variation. In r²SCAN the spin moments within atomic spheres are Ti −0.08, V1 0.86, V2 ±1.71 μB.", "The crystal and its order are cubic, so to second order in the coupling no direction is favoured. The fourth-order constant that is left isn't calculated. In a metal it is usually some hundredths of a MJ/m³, but can be much more where an atom has a large orbital moment.", "The remaining notes are on the crystal's structure and ground state.", "The magnetic order is undecided, since most of the net moment is that of V spins, alone or in chains or layers, on which the other spins' couplings largely cancel, and no order was obtained that differs only in that these alternate."]}, "run_times": {"this_property": ["r²SCAN single point with force-theorem magnetic anisotropy (4 atoms, 9×9×9 k-mesh, spin-polarised): 35 s on 4 vCPUs (Intel Xeon)."]}}